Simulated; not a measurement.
{"what": "Modifying a surface, as before an etch: added I, on bare Cu(100)", "coverage": "12 I atoms in the cell, which is 11.8 per nm², or 3/4 for each (1×1) cell of the unreconstructed face", "series": "The coverage changes, through 1, 4, 8 and 12 in the cell.", "method": "Plane-wave PAW DFT in our DFT code, with a smooth cutoff centred on 570 eV, a Γ-centred 3×3 mesh, a dipole correction, and Gaussian smearing of 0.2 eV, extrapolated to zero. Slabs and gases were relaxed in r²SCAN+rVV10. RPBE and rev-vdW-DF2 are single points on the r²SCAN+rVV10 structures and lattice, and of those only rev-vdW-DF2 has dispersion. The cell keeps the untreated lattice, so a modified layer can be strained. Energies have no zero-point, thermal or spin–orbit terms, and none is a barrier. Each slab's energy had a search for lower electronic states, spin-polarised ones included. Each gas is the lowest of a few shapes, in each functional's own lowest spin, which needn't be the measured ground state.", "starting_surface": "Cu₈₀, over 101.4 Å². The slab was cut from the bulk crystal, with 5 atomic layers. The lowest 2 are held at the bulk's places.", "search": "Basin hopping with short anneals, on the learned potentials PET-MAD-XS and PET-MAD-S (1.6), which have no spin, tried 16,115 structures, with the added atoms on the surface, in its bonds and beneath it. From the lowest, 200 more were tried on another learned potential. The lowest structures on like materials, at a lower coverage (repeated at other sites) and with other added elements were also tried here, first on a learned potential. The surface's own atoms could move, but none was added or lost. A structure didn't count if a molecule had come off, if two like added atoms had bonded, if one lay among the held atoms, or if it stood over 6 Å above the starting top. DFT calculated 21 of them and relaxed 16, with PET-MAD-S choosing the optimiser's steps. DFT ranked them without spin, apart from the few that had a search for lower states, and then tried 18 of the others again with spin. The lowest in this cell needn't be the real surface's form, nor one that it can reach.", "known_errors": "This kind's check against measurements passed for structures, and missed for energies and levels. In r²SCAN+rVV10, 25 bond lengths of adatoms on metals, Si and Ge were off by a mean 1.3% (0.03 Å), and the commonest site was right in all 30 layers, though for I on Ni(100) the lowest structure was a rebuilt one, and not the measured overlayer. It overbound H, O, Cl and I on metals by a mean 12% of the bond to the free atom (0.41 eV in 14 cases, against a mark of 8%), and by 28% in the four with a halogen. On those 14, rev-vdW-DF2 erred by 12% and RPBE by 5%. They take the lowest calculated coverage, which can be below the measured one. In r²SCAN+rVV10, eight changes of a work function, ionisation energy or electron affinity were off by a mean 38% (0.51 eV, against a mark of 25%), and 11 of 12 measured signs were right. The largest error was 87% (2.6 eV), for O on diamond, where the search found a rebuilt layer that the real surface needn't have. Against nine measured enthalpies of reactions among main-group gases, the bare electronic energies were off by a mean 2% (0.16 eV) in r²SCAN+rVV10, 8% in RPBE, 5% in rev-vdW-DF2 and 2% in HSE06. Against four of tungsten's fluorides, which also lack spin–orbit coupling, r²SCAN+rVV10 overbound by a mean 7% (0.9 eV). Removal energies haven't been checked against measurements, and aren't etch rates. They can jump by several eV between coverages, with how well the hole heals. Of about 1,600 whose remaining atoms another calculation also reached, a fifth were over 10% lower with the rest in its lowest known form. RPBE's removal energies can be far below the others'. In one test each on Si, TiN and HfO₂, relaxing the slabs in RPBE at its own volume raised them by 1, 5 and 19% (up to 0.65 eV), which closed under a fifth of that difference. A second search, twice as hard and from another seed, ended over 0.05 eV a cell above or below the first in 3 of 78 plain overlayers, and in 33 of 76 rebuilt layers. Those 33 differed by a median 3% of the mean reaction energy (0.04 eV), and four by over 10%. On the same structures and one k-point, VASP differed from our DFT code by a mean 0.7% in both 173 reaction energies (0.01 eV) and 100 removal energies (0.03 eV). Lower structures can still have been missed. A rebuilt layer's shift of levels depends on the structure that its search ended in, which all the methods share. In 76 such layers a second search moved it by a mean 22% (0.24 eV) in r²SCAN+rVV10, and by up to 2 eV, with a change of sign. It moved 78 plain overlayers' shifts by a mean 4%, and seven of those by 0.05 to 0.5 eV.", "doubts": ["Some of these results are doubtful; see the notes after them."], "lowest_structure_in_r²SCAN+rVV10": "Back bonds broken in the cell: 21. Added atoms that lie beneath a neighbour: 2. Atoms other than H, N, O, S and halogens that lie over 1.2 Å from the starting places that they best match: 3 Cu (up to 5.6 Å; 3 lifted by over 1.5 Å, and at most 5.0). New bonds among the surface's own atoms: 1 Cu–Cu.", "reaction_energies_eV (negative is downhill)": [{"reaction": "1/2 I₂(g) → I(surface)", "mean_from_the_starting_surface": {"r²SCAN+rVV10": -1.27, "RPBE": -0.55, "rev-vdW-DF2": -1.07}, "methods_on_its_sign": "they agree", "mean_from_8_to_12_in_the_cell": {"r²SCAN+rVV10": -0.38, "RPBE": 0.04, "rev-vdW-DF2": -0.32}}, {"reaction": "I(g) → I(surface)", "mean_from_the_starting_surface": {"r²SCAN+rVV10": -2.32, "RPBE": -1.55, "rev-vdW-DF2": -2.18}, "methods_on_its_sign": "they agree"}, {"reaction": "HI(g) → I(surface) + 1/2 H₂(g)", "mean_from_the_starting_surface": {"r²SCAN+rVV10": -1.23, "RPBE": -0.52, "rev-vdW-DF2": -1.06}, "methods_on_its_sign": "they agree"}], "taking_off_an_atom": {"about": "The energy to take one atom of the surface into the gas, alone or with ligands from within 5 Å. PET-MAD-S ranked up to 12 unlike atoms that have enough within that reach, mostly with only their own and the nearest others, and DFT relaxed what the easiest of those left behind. That had no further search, so each value is an upper bound on its reaction's energy in this cell. A lone atom was taken from a modified site. Bonds and moves are net changes, since a like atom can drop into the hole. Only these products were tried.", "from_this_surface": [{"leaves_as": "CuI(g)", "its_unpaired_electrons_in_r²SCAN+rVV10": 0, "energy_eV": {"r²SCAN+rVV10": 2.57, "RPBE": 1.4, "rev-vdW-DF2": 2.18}, "methods_on_the_sign": "they agree", "bonds_cut": {"Cu–Cu": 1, "Cu–I": 2}, "its_ligands": "It had 1 of its 1 ligand already.", "atoms_tried": 3, "largest_move_of_the_rest_Å": 0.4, "doubts": ["Some of these results are doubtful; see the notes after them."], "notes_on_the_results": {"doubts": ["It's magnetic in r²SCAN+rVV10 (0.7 μB over all atoms) but hardly or not at all in RPBE, so that may be r²SCAN's known excess of magnetism."]}}, {"leaves_as": "CuI₂(g)", "its_unpaired_electrons_in_r²SCAN+rVV10": 1, "energy_eV": {"r²SCAN+rVV10": 2.11, "RPBE": -0.03, "rev-vdW-DF2": 1.71}, "methods_on_the_sign": "too near zero to tell", "bonds_cut": {"Cu–Cu": 1, "Cu–I": 5}, "net_bonds_gained_by_the_rest": {"Cu–I": 2}, "its_ligands": "It had 2 of its 2 ligands, but by the net change it left 1 of those behind, and took 1 from other atoms.", "atoms_tried": 3, "largest_move_of_the_rest_Å": 1.82}], "from_the_starting_surface": [{"leaves_as": "Cu(g)", "its_unpaired_electrons_in_r²SCAN+rVV10": 1, "energy_eV": {"r²SCAN+rVV10": 4.73, "RPBE": 3.5, "rev-vdW-DF2": 4.13}, "methods_on_the_sign": "they agree", "bonds_cut": {"Cu–Cu": 8}, "atoms_tried": 1, "largest_move_of_the_rest_Å": 0.03}]}, "the_modified_layer": {"about": "All in r²SCAN+rVV10, as means over each group. For the surface's own atoms, two numbers are the values before and after the modification. Bonds are judged by distance. A back bond joins two of the starting surface's atoms, other than H and terminal groups, and counts as broken once it's 25% longer or another atom has gone into it. ICOHP (more negative for a stronger covalent bond, and not a bond energy) and the bond order ICOBI come from our DFT code's own, still provisional projection, and compare only between bonds of the same elements. Bader's charges are left out where their basins are in doubt. Löwdin's depend on the projection, and show only trends.", "added_atoms": [{"atoms": "3 I, bonded to 4 Cu", "height_over_those_Å": 1.97, "Bader_charge_e": -0.24, "Löwdin_charge_e": -0.23, "I–Cu": {"length_Å": 2.67, "range_Å": [2.6, 2.72], "ICOHP_eV": -1.08, "ICOBI": 0.18}}, {"atoms": "2 I, bonded to 3 Cu", "height_over_those_Å": 1.23, "Bader_charge_e": -0.27, "Löwdin_charge_e": -0.28, "I–Cu": {"length_Å": 2.601, "range_Å": [2.55, 2.65], "ICOHP_eV": -1.36, "ICOBI": 0.23}}, {"atoms": "2 I, bonded to 2 Cu", "height_over_those_Å": 0.25, "Bader_charge_e": -0.32, "Löwdin_charge_e": -0.33, "I–Cu": {"length_Å": 2.518, "range_Å": [2.47, 2.58], "ICOHP_eV": -1.82, "ICOBI": 0.34}}, {"atoms": "2 I, bonded to 1 Cu", "height_over_those_Å": 1.51, "Bader_charge_e": -0.35, "Löwdin_charge_e": -0.4, "I–Cu": {"length_Å": 2.45, "ICOHP_eV": -2.15, "ICOBI": 0.38}}, {"atoms": "1 I, bonded to 2 Cu, with at least one of those over 0.6 Å above it", "height_over_those_Å": 0.75, "Bader_charge_e": -0.33, "Löwdin_charge_e": -0.35, "I–Cu": {"length_Å": 2.572, "range_Å": [2.55, 2.6], "ICOHP_eV": -1.72, "ICOBI": 0.29}}, {"atoms": "1 I, bonded to 5 Cu", "height_over_those_Å": 1.28, "Bader_charge_e": -0.22, "Löwdin_charge_e": -0.2, "I–Cu": {"length_Å": 2.757, "range_Å": [2.65, 2.87], "ICOHP_eV": -0.82, "ICOBI": 0.12}}, {"atoms": "1 I, bonded to 4 Cu, with at least one of those over 0.6 Å above it", "height_over_those_Å": 0.38, "Bader_charge_e": -0.3, "Löwdin_charge_e": -0.3, "I–Cu": {"length_Å": 2.724, "range_Å": [2.65, 2.84], "ICOHP_eV": -1.02, "ICOBI": 0.15}}], "lowest_and_highest_added_atom_over_the_starting_top_Å": [0.62, 5.55], "mean_distance_to_the_nearest_like_added_atom_Å": {"I": 3.68}, "the_surface's_atoms": [{"atoms": "6 Cu, bonded to 1 I of the added atoms", "rise_Å": 0.03, "Bader_charge_e": [-0.01, 0.08], "change_of_Löwdin_charge_e": 0.11, "back_bonds_an_atom": {"before": 9.3, "kept": 8.5, "broken": 0.8}, "kept_back_bonds": {"to": "Cu", "length_Å": [2.505, 2.511], "ICOHP_eV": [-0.87, -0.86], "ICOBI": [0.119, 0.116]}}, {"atoms": "8 Cu, bonded to 2 I of the added atoms", "rise_Å": 0.03, "Bader_charge_e": [-0.02, 0.17], "change_of_Löwdin_charge_e": 0.21, "back_bonds_an_atom": {"before": 8.0, "kept": 7.2, "broken": 0.8}, "kept_back_bonds": {"to": "Cu", "length_Å": [2.497, 2.528], "ICOHP_eV": [-0.89, -0.82], "ICOBI": [0.126, 0.116]}}, {"atoms": "1 Cu, bonded to 3 I of the added atoms", "rise_Å": 0.03, "Bader_charge_e": [-0.02, 0.2], "change_of_Löwdin_charge_e": 0.25, "back_bonds_an_atom": {"before": 8.0, "kept": 6.0, "broken": 2.0}, "kept_back_bonds": {"to": "Cu", "length_Å": [2.494, 2.537], "ICOHP_eV": [-0.85, -0.81], "ICOBI": [0.121, 0.121]}}, {"atoms": "2 lifted Cu, bonded to 3 I of the added atoms", "rise_Å": 4.91, "Bader_charge_e": [-0.02, 0.39], "change_of_Löwdin_charge_e": 0.44, "size_of_the_Hirshfeld_moment_μB": [0, 0.12], "back_bonds_an_atom": {"before": 8.0, "kept": 1.0, "broken": 7.0, "new": {"Cu": 0.5}}, "kept_back_bonds": {"to": "Cu", "length_Å": [2.516, 2.434], "ICOHP_eV": [-1.09, -0.79], "ICOBI": [0.152, 0.157]}}, {"atoms": "1 lifted Cu, bonded to 4 I of the added atoms", "rise_Å": 3.8, "Bader_charge_e": [-0.02, 0.41], "change_of_Löwdin_charge_e": 0.43, "size_of_the_Hirshfeld_moment_μB": [0, 0.06], "back_bonds_an_atom": {"before": 8.0, "kept": 0.0, "broken": 8.0, "new": {"Cu": 1.0}}}], "broken_back_bonds_in_the_cell": 21, "the_cell's_net_and_summed_absolute_moments_μB": {"after": [0.62, 0.6]}}, "levels_eV": {"work_function_before_and_after": {"r²SCAN+rVV10": [4.59, 5.88], "RPBE": [4.34, 5.58], "rev-vdW-DF2": [4.76, 5.84]}, "its_change": {"r²SCAN+rVV10": 1.29, "RPBE": 1.24, "rev-vdW-DF2": 1.08}}, "other_structures": {"others_that_r²SCAN+rVV10_relaxed_to_within_0.01_to_0.2_eV_a_cell": 5, "some_with_other_sites_or_bonds (which needn't be the next lowest)": [{"r²SCAN+rVV10_energy_above_this_one_eV_a_cell": 0.01, "added_atoms": "4 I bonded to 4 Cu; 2 I bonded to 1 Cu; 2 I bonded to 2 Cu; 2 I bonded to 3 Cu; 1 I bonded to 2 Cu, with at least one of those over 0.6 Å above it; 1 I bonded to 4 Cu, with at least one of those over 0.6 Å above it. Broken bonds of the surface's own: 21. New ones: 1."}, {"r²SCAN+rVV10_energy_above_this_one_eV_a_cell": 0.04, "added_atoms": "4 I bonded to 1 Cu; 4 I bonded to 4 Cu; 2 I bonded to 2 Cu, with at least one of those over 0.6 Å above it; 2 I bonded to 5 Cu, with at least one of those over 0.6 Å above it. Broken bonds of the surface's own: 16."}, {"r²SCAN+rVV10_energy_above_this_one_eV_a_cell": 0.69, "added_atoms": "5 I bonded to 4 Cu; 4 I bonded to 2 Cu; 3 I bonded to 5 Cu, with at least one of those over 0.6 Å above it. Broken bonds of the surface's own: 32. New ones: 4."}]}, "structure": {"about": "Relaxed in r²SCAN+rVV10, in Cartesian Å, and without its 32 deepest atoms.", "cell": [[10.07, 0.0, 0.0], [0.0, 10.07, 0.0], [0.0, 0.0, 27.0]], "added": ["I 6.38 4.74 14.64", "I 3.21 2.62 14.27", "I 0.33 5.59 14.26", "I 9.05 1.36 13.64", "I 3.85 6.42 11.80", "I 6.49 9.04 11.46", "I 2.50 0.09 11.11", "I 5.11 2.55 11.08", "I 10.07 7.65 11.07", "I 7.66 5.01 10.92", "I 1.38 3.91 10.45", "I 8.84 1.50 9.70"], "others": ["Cu 8.57 3.82 14.06", "Cu 0.79 3.02 13.94", "Cu 2.39 4.63 12.89", "Cu 3.79 6.31 9.21", "Cu 3.80 8.80 9.17", "Cu 8.74 8.87 9.15", "Cu 6.27 1.18 9.15", "Cu 1.28 6.23 9.14", "Cu 3.68 3.79 9.14", "Cu 6.28 6.32 9.13", "Cu 1.30 8.80 9.12", "Cu 1.35 1.40 9.11", "Cu 6.24 3.81 9.10", "Cu 3.82 1.25 9.09", "Cu 8.82 6.32 9.06", "Cu 6.25 8.77 9.03", "Cu 2.53 7.54 7.37", "Cu 5.00 5.04 7.37", "Cu 0.01 7.56 7.37", "Cu 5.01 7.53 7.36", "Cu 7.55 2.52 7.36", "Cu 7.55 5.02 7.36", "Cu 5.04 2.52 7.36", "Cu 2.52 5.05 7.36", "Cu 2.52 0.00 7.35", "Cu 0.02 0.01 7.35", "Cu 0.01 2.53 7.33", "Cu 7.55 7.55 7.32", "Cu 10.07 5.04 7.32", "Cu 7.54 10.06 7.32", "Cu 5.03 10.06 7.31", "Cu 2.53 2.53 7.29", "Cu 6.30 3.78 5.59", "Cu 8.81 3.77 5.58", "Cu 1.27 8.81 5.57", "Cu 8.82 8.82 5.57", "Cu 8.81 6.29 5.57", "Cu 1.27 6.30 5.57", "Cu 1.26 3.78 5.57", "Cu 6.30 1.26 5.57", "Cu 6.28 6.29 5.56", "Cu 1.26 1.26 5.56", "Cu 3.78 3.79 5.56", "Cu 3.77 8.80 5.56", "Cu 8.81 1.26 5.56", "Cu 3.78 1.25 5.55", "Cu 3.78 6.30 5.55", "Cu 6.28 8.80 5.54"]}, "notes_on_the_results": {"doubts": ["It's magnetic in r²SCAN+rVV10 (0.6 μB over all atoms) but hardly or not at all in RPBE, so that may be r²SCAN's known excess of magnetism."]}, "run_times": ["r²SCAN+rVV10 relaxation of the starting surface in our DFT code, with other functionals' single points (80 atoms): 1,246 s on 16 vCPUs (AMD EPYC).", "r²SCAN+rVV10 relaxations of a gas in our DFT code, with other functionals' single points, 7 runs (1 to 3 atoms): 29 to 1,173 s each on 8 vCPUs (AMD EPYC).", "relaxations with the treatment undone, on the learned potential PET-MAD-S (1.6): 17 s on 32 vCPUs (Intel Xeon 6975P-C).", "r²SCAN+rVV10 relaxations of the surfaces that products leave behind, in our DFT code, with other functionals' single points, 2 runs (79 to 89 atoms): 640 to 4,192 s each on 32 vCPUs (AMD EPYC, Intel Xeon 6975P-C).", "basin hopping on the learned potentials PET-MAD-XS and PET-MAD-S (1.6), 2 runs (92 atoms): 1,155 to 1,780 s each on 16 vCPUs (AMD EPYC, Intel Xeon).", "random changes to structures, with no calculation: 8 s on 4 vCPUs (AMD EPYC).", "relaxations with a learned potential, and not DFT, 4 runs (92 atoms): 2 to 38 s each on one shared H100.", "r²SCAN+rVV10 relaxations of a coverage's candidates in our DFT code, with other functionals' single points, 3 runs (92 atoms): 1,878 to 9,891 s each on 32 vCPUs (AMD EPYC, AMD EPYC 9755, Intel Xeon)."]}